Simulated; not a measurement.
{"formula": "Ca3AuIn3Si2", "space_group": "P-62m", "property": "band gap", "method": {"name": "HSE06, without phonons or spin–orbit coupling, but for the values that name the coupling", "program": "dft", "known_error": "In our tests HSE06 closed several narrow gaps, of up to 0.3 eV, and an optical one of 0.75 eV. A zero can also be false where the real crystal has a lower symmetry."}, "values": {"band_gap_eV": 0.0, "band_gap_with_spin_orbit_eV": 0.0}, "structure": {"cell": {"a": 7.311, "c": 4.481}, "sites": [["Ca", "3f", 0.4177, 0, 0], ["Au", "1a", 0, 0, 0], ["In", "3g", 0.7474, 0, 0.5], ["Si", "2d", "1/3", "2/3", 0.5]], "relaxed_in": "r²SCAN", "starting_structure": "a calculated one from the Alexandria database"}, "ground_state": {"method": "r²SCAN", "program": "dft", "energy_above_hull_meV_per_atom": 61, "band_gap_eV": 0.0, "band_gap_with_spin_orbit_eV": 0.0, "magnetic_order": "none"}, "notes_on_the_results": {"notes": ["When HSE06 is made self-consistent with spin–orbit coupling, there is still no gap."]}, "run_times": {"this_property": ["HSE06 single point with band energies (9 atoms, 96 k-points, bands at 5 k-points): 53 s on 16 vCPUs (AMD EPYC).", "r²SCAN+SOC single point with band energies (9 atoms, 200 k-points, with a search for the band edges over many further k-points): 18 s on 16 vCPUs (AMD EPYC).", "HSE06+SOC single point with band energies (9 atoms, 96 k-points, bands at 4 k-points): 4.8 min on 32 vCPUs (AMD EPYC).", "Together these used 2.9 vCPU-hours."]}}